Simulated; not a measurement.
{"formula": "Sr3NiIn3Ge2", "space_group": "P-62m", "property": "relaxed structure and formation energy", "method": {"name": "r²SCAN", "program": "dft", "known_error": "On alloys and other crystals with few anions or none in our tests, it missed measured formation enthalpies by 0.05 eV per atom and volumes by 1.5% on average. Its competing phases and elements may have used any of our builds. Put on one zero, their energies agreed within 0.13 meV per atom in nine of ten, but about one magnetic run in fifty ended in another state."}, "notes": ["A learned potential took the relaxation's first steps, and DFT finished it. No distortion of lower symmetry was looked for, except any that an order of spins or orbitals brings, so the crystal may be unstable against one.", "The hull is built from a list of measured and predicted phases of these elements, in the same method. Most of those were relaxed by a learned potential and then loosely by DFT, which in a few left the potential's cell as it was.", "In our tests the cohesive energies of 22 transition metals missed by 0.4 eV per atom on average, and a compound carries its elements' errors in proportion.", "The states at the Fermi level are averaged over about 0.1 eV.", "Our list of phases has no other structure of this formula, so none was compared."], "structure": {"cell": {"a": 7.535, "c": 4.577}, "sites": [["Sr", "3f", 0.4128, 0, 0], ["Ni", "1a", 0, 0, 0], ["In", "3g", 0.7652, 0, 0.5], ["Ge", "2d", "1/3", "2/3", 0.5]], "relaxed_in": "r²SCAN", "before_relaxation": {"source": "a guess, made by putting other elements into a known structure and scaling its cell", "space_group": "P-62m", "cell": {"a": 7.634, "c": 4.572}, "sites": [["Sr", "3f", 0.415, 0, 0], ["Ni", "1a", 0, 0, 0], ["In", "3g", 0.7548, 0, 0.5], ["Ge", "2d", "1/3", "2/3", 0.5]]}}, "values": {"formation_energy_eV_per_atom": -0.513, "energy_above_hull_meV_per_atom": 103, "cohesive_energy_eV_per_atom": 3.29, "band_gap_eV": 0.0, "states_at_fermi_level_per_eV_per_atom": 0.37, "unenhanced_sommerfeld_coefficient_mJ_per_K2_per_mol_of_atoms": 0.88, "density_g_per_cm3": 5.99, "volume_Å3_per_atom": 25.0, "magnetic_order": "none", "dimensions_of_bonding": 3, "is_polar": false, "nearest_neighbours_Å": {"Ni–In": 2.89, "In–Ge": 2.95, "Sr–Ni": 3.11}, "neighbours": {"Sr": "1 Ni at 3.11 Å, 4 Ge at 3.22 Å, 6 In (2 at 3.51 and 4 at 3.54 Å) and 4 Sr at 3.94 Å", "Ni": "6 In at 2.89 Å and 3 Sr at 3.11 Å", "In": "2 Ni at 2.89 Å, 2 Ge at 2.95 Å, 2 In at 3.06 Å and 6 Sr (2 at 3.51 and 4 at 3.54 Å)", "Ge": "3 In at 2.95 Å and 6 Sr at 3.22 Å"}, "lowest_mixture_of_other_formulas": [{"formula": "SrIn2", "space_group": "P6_3/mmc", "share_of_atoms": 0.5, "formation_energy_eV_per_atom": -0.621, "structure_is_from": "the Materials Project"}, {"formula": "SrNi2Ge2", "space_group": "I4/mmm", "share_of_atoms": 0.278, "formation_energy_eV_per_atom": -0.521, "structure_is_from": "the Materials Project"}, {"formula": "SrGe", "space_group": "Cmcm", "share_of_atoms": 0.222, "formation_energy_eV_per_atom": -0.721, "structure_is_from": "the Materials Project"}], "energy_above_that_mixture_meV_per_atom": 103}, "notes_on_the_results": {"notes": ["The formation energy is relative to fcc Sr (ferromagnetic in r²SCAN, unlike the real metal; the moments lower that metal by about 8 meV per Sr atom), ferromagnetic fcc Ni, tetragonal In and diamond Ge.", "No lower state came from starting with parallel or opposed spins."]}, "run_times": {"relaxation_and_ground_state": ["The learned potential PET-OMat, first guess at the structure, which DFT may not use (9 atoms): 10 s on 4 vCPUs (AMD EPYC).", "r²SCAN single point, 7 runs: from 13 s (9 atoms, 200 k-points, light settings) to 34 s (18 atoms, 100 k-points, spin-polarised, light settings) on 4 vCPUs, summing to 2.4 min.", "r²SCAN single point, 2 runs (18 atoms, 144 k-points, spin-polarised, light settings): 20 to 25 s each on 16 vCPUs (AMD EPYC).", "r²SCAN relaxation (9 atoms, 200 k-points, 5 steps): 27 s on 4 vCPUs (AMD EPYC).", "r²SCAN relaxation (9 atoms, 539 k-points, 4 steps): 12 s on 16 vCPUs (AMD EPYC).", "r²SCAN single point with band energies (9 atoms, 243 k-points, bands at 108 k-points): 14 s on 16 vCPUs (AMD EPYC).", "Together these used 31 vCPU-minutes."]}}